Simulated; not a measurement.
{"formula": "LaY3Ni2", "space_group": "C2/m", "property": "Bader charges", "method": {"name": "r²SCAN, with Bader's analysis of the density", "program": "our DFT code", "known_error": "In our tests on over 100 crystals, our DFT code's and VASP's mean charges of an element differed by 0.01 e in the median, and by about 0.3 e at most, in perchlorates, where our DFT code's match a calculation with all the electrons."}, "notes": ["Sites are numbered by element in the order of the structure's list, and are given only where an element's atoms differ by 0.05 e or more.", "A Bader charge is not an oxidation state: in a salt it's usually smaller, and in an alloy it also counts how the atoms share the space.", "Our own script averages the atoms' charges, and gives any maximum of the density on a bond between two like atoms of a non-metal or metalloid to those atoms.", "Electrons between the atoms, as in an electride, count as an atom's unless the density has a maximum there."], "caution": "The crystal's structure or ground state is in some doubt; see the notes after the results.", "values": {"mean_charges_e": {"La": 0.75, "Y": 0.8, "Ni": -1.58}, "charges_of_unlike_sites_e": {"Y1": 1.06, "Y2": 0.65, "Y3": 0.69, "Ni1": -1.69, "Ni2": -1.46}, "mean_basin_volumes_Å3": {"La": 29.6, "Y": 26.6, "Ni": 24.0}}, "structure": {"cell": {"a": 16.618, "b": 3.886, "c": 11.957, "beta": 125.48}, "sites": [["La", "4i", 0.1558, 0, 0.255], ["Y", "4i", 0.1535, 0, 0.7511], ["Y", "4i", 0.4125, 0, 0.0595], ["Y", "4i", 0.4174, 0, 0.5501], ["Ni", "4i", 0.2335, 0, 0.0447], ["Ni", "4i", 0.2341, 0, 0.5529]], "relaxed_in": "r²SCAN", "starting_structure": "a calculated one from the Alexandria database"}, "ground_state": {"method": "r²SCAN", "program": "our DFT code", "energy_above_hull_meV_per_atom": 41, "magnetic_order": "ferromagnetic", "kind_of_order_is_decided_in_this_method": false}, "notes_on_the_results": {"notes": ["The remaining notes are on the crystal's structure and ground state.", "The magnetic order is undecided, since a rougher run with opposed spins, which are slight within the atomic spheres, ended near or below parallel spins and wasn't followed up. DFT often gives a metal weak moments that the real one lacks, so this one's may not be real."]}, "run_times": {"this_property": ["Our DFT code, r²SCAN single point with Bader charges (12 atoms, 300 k-points, spin-polarised): 2.4 min on 16 vCPUs (AMD EPYC)."]}}